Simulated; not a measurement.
{"formula": "NH4Cl", "space_group": "P-43m", "property": "the elastic constants, and the bulk, shear and Young's moduli, in a hybrid", "method": {"name": "small strains in a hybrid, starting from the crystal as relaxed in r²SCAN0", "program": "dft", "run_in": "r²SCAN0", "as_run": ["The DFT code strained the relaxed crystal in r²SCAN0. Its stresses are corrected for a coarse k-mesh by runs of r²SCAN."], "in_general": "The crystal is strained slightly along each independent direction, in the hybrid that relaxed it and its own magnetic order. Each cell's atoms are relaxed on a coarse k-mesh, and r²SCAN's change of stress on a fine one corrects for that, except in a magnetic or correlated insulator, or where a strain nearly closes r²SCAN's gap. The moduli are Hill's means at 0 K. The DFT code relaxes the crystal and each strained cell's atoms, and gives the stresses. Our own scripts combine them and fit the constants.", "caveats": ["At room temperature it is cubic, with its NH₄ ions in two orientations at random. This is the cubic form that it takes when cold, in which they all have the same."]}, "notes": ["The DFT code strained the relaxed crystal in r²SCAN0. Its stresses are corrected for a coarse k-mesh by runs of r²SCAN."], "values": {"bulk_modulus_in_GPa": 26, "shear_modulus_in_GPa": 14, "Young's_modulus_in_GPa": 36}, "structure": {"cell": {"a": 3.83}, "sites": [["N", "1a", 0, 0, 0], ["H", "4e", 0.1545, 0.1545, 0.1545], ["Cl", "1b", 0.5, 0.5, 0.5]], "relaxed_in": "r²SCAN0", "starting_structure": "a calculated one from the Materials Project"}, "notes_on_the_results": {"notes": ["Elastic constants in GPa (atoms relaxed under strains of about 1%): C₁₁ = 47.7, C₁₂ = 15.4, C₄₄ = 12.9.", "A polycrystal, by Hill's mean: bulk modulus 26.2 GPa, shear modulus 14.1 GPa, Young's modulus 36.0 GPa, Poisson's ratio 0.27.", "Held at the hybrid's lattice and not its own, and with its atoms relaxed, r²SCAN gives a bulk modulus of 26.5 GPa and a shear modulus of 14.4 GPa."]}, "run_times": {"this_calculation": ["r²SCAN relaxation in a fixed cell for the elastic constants, 3 runs (6 atoms, 500 k-points): from 4 s (3 steps) to 9 s (5 steps) on 4 vCPUs (Intel Xeon), summing to 21 s.", "r²SCAN0 relaxation in a fixed cell for the elastic constants, 2 runs (6 atoms, 54 k-points, 3 steps): 6 s each on 16 vCPUs (Intel Xeon).", "r²SCAN single point for the elastic constants, 4 runs (6 atoms): from 3 s (54 k-points) to 5 s (500 k-points) on 4 vCPUs (Intel Xeon), summing to 16 s.", "Together these used 5.7 vCPU-minutes."]}}